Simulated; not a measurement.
{"formula": "NaGdRe4O16·4H2O", "space_group": "P-4n2", "property": "orbital make-up of the electronic states", "method": {"name": "r²SCAN, with Löwdin's projections of the states", "program": "our DFT code", "known_error": "In our tests on 61 crystals, our DFT code and VASP agreed within 0.05 eV on a centre and 1 point on a share nine times in ten, but another choice of orbitals often changes a share by 10 to 60% of itself, and typically moves a centre by 0.1 eV, or by 0.3 for an early metal's d and 0.7 for a metal's p."}, "notes": ["Our DFT code projects the states on free atoms' orbitals, made orthogonal by Löwdin's method, and our own script averages over energy, so counts and shares are approximate.", "A shell's centre is the mean energy of the middle 80% of its filled states, over all its element's atoms, and its marks are the means around their 10% and 90% points. Its count includes its share of the bonds, so a formally empty shell has one too.", "What a shell has below the lowest energy that is counted, as in the 2s bands of N, O and F, is left out, so its count can be short.", "r²SCAN puts Gd's filled 4f states about 3 eV too high, and its empty ones too low.", "Energies are from the valence-band top, and states are counted down to −12 eV. A shell may have gaps between its marks, so its centre is a mean and needn't be a level. Weight in a distant band can pull a mark far out, and the centre too.", "The shares of the highest filled and the lowest empty state are means over any states that are degenerate with them. Those within 0.3 eV can differ, since a flatter band nearby can outweigh that state.", "The rest of the states lies in shells that aren't named, such as most elements' outer s, or in no orbital, as between the atoms. Most metals' empty p shells aren't projected on, so their neighbours' counts and shares take in part of that weight.", "The d shell of Gd is wide enough to take in part of the neighbours' states, so its weight in the filled states can be too high.", "These states are calculated without spin–orbit coupling, which would split Gd 4f and Re 5d.", "The remaining notes are on the crystal's structure and ground state.", "The gap in r²SCAN is typically 20 to 30% too narrow, by our tests.", "r²SCAN can choose the wrong magnetic order, or give one to a crystal that really has none."], "caution": "The crystal's structure or ground state is in some doubt; see the notes after the results.", "values": {"filled_shells": {"Gd 5d": {"electrons_per_atom": 1.1, "centre_eV": -2.92, "lower_mark_eV": -4.9, "upper_mark_eV": -0.9}, "Gd 4f": {"electrons_per_atom": 7.0, "centre_eV": -1.86, "lower_mark_eV": -2.2, "upper_mark_eV": -1.5}, "Re 5d": {"electrons_per_atom": 3.9, "centre_eV": -3.96, "lower_mark_eV": -4.5, "upper_mark_eV": -3.4}, "O 2p": {"electrons_per_atom": 4.8, "centre_eV": -1.94, "lower_mark_eV": -4.8, "upper_mark_eV": -0.2}, "H 1s": {"electrons_per_atom": 0.3, "centre_eV": -6.15, "lower_mark_eV": -6.7, "upper_mark_eV": -3.6}}, "shares_within_0.3_eV_of_the_valence_band_top_percent": {"O 2p": 98, "the rest": 1}, "shares_within_0.3_eV_of_the_conduction_band_bottom_percent": {"Re 5d": 47, "O 2p": 43, "Gd 4f": 4, "Gd 5d": 1, "H 1s": 1, "the rest": 4}, "shares_of_the_highest_filled_state_percent": {"O 2p": 99, "the rest": 1}, "shares_of_the_lowest_empty_state_percent": {"Re 5d": 49, "O 2p": 41, "Gd 5d": 4, "H 1s": 1, "the rest": 5}, "other_spins_edge_below_the_valence_band_top_eV": 0.0, "other_spins_edge_above_the_conduction_band_bottom_eV": 0.01, "top_and_bottom_have_opposite_spins": false}, "structure": {"cell": {"a": 12.476, "c": 5.731}, "sites": [["Na", "2a", 0, 0, 0], ["Gd", "2c", 0, 0.5, 0.25], ["Re", "8i", 0.0918, 0.2098, 0.4445], ["O", "8i", 0.0225, 0.141, 0.6562], ["O", "8i", 0.0511, 0.1699, 0.1696], ["O", "8i", 0.0591, 0.6463, 1.014], ["O", "8i", 0.0631, 0.3463, 0.4656], ["O", "8i", 0.1913, 0.7726, 0.5168], ["H", "8i", 0.0225, 0.7151, 0.0175], ["H", "8i", 0.1352, 0.6618, -0.0074]], "relaxed_in": "r²SCAN", "starting_structure": "a measured one from the Crystallography Open Database"}, "ground_state": {"method": "r²SCAN", "program": "our DFT code", "energy_above_hull_meV_per_atom": 4, "magnetic_order": "ferromagnetic", "kind_of_order_is_decided_in_this_method": false}, "notes_on_the_results": {"notes": ["The remaining notes are on the crystal's structure and ground state.", "The crystal's relaxation moved far from the starting structure.", "The magnetic order is undecided, since the lowest states are too close to rank with confidence."]}, "run_times": {"this_property": ["Our DFT code, r²SCAN single point with density of states (68 atoms, 45 k-points, 250-point k-mesh for the density of states, spin-polarised): 11 min on 16 vCPUs (AMD EPYC)."]}}